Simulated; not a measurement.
{"formula": "Ti3Zn3C", "space_group": "Fd-3m", "property": "magnetic ground state among collinear orders", "method": {"name": "r²SCAN", "program": "dft", "known_error": "On metals with no moment on V to Ni or in an f shell in our tests, it told rightly whether a magnet has a net moment or is an antiferromagnet in 4 of 7, gave moments to 7 of 18 that have no magnetic order, and made weak magnets' moments several times too large. Its competing phases and elements may have used one too. Put on one zero, their energies agreed within 0.13 meV per atom in nine of ten, but about one magnetic run in fifty ended in another state."}, "notes": ["The moments are spins alone, and a site's is that within a sphere whose radius is about 0.4 of its atom's shortest bond.", "The polarisation is averaged over about 0.1 eV."], "caution": "Some of these results are doubtful; see the notes after them.", "values": {"magnetic_order": "ferromagnetic", "kind_of_order_is_decided_in_this_method": true, "net_moment_μB_per_formula_unit": 0.98, "magnetisation_T": 0.12, "site_moments_μB": {"Ti": 0.2, "C": -0.04}, "spin_polarisation_at_fermi_level_percent": 23, "list_of_orders": [{"order": "parallel spins", "energy_meV_per_magnetic_atom": 0}, {"order": "spins opposed in 2/3 of the Ti–Ti pairs at 5.15 Å (0.2 μB on only half of the Ti)", "energy_meV_per_magnetic_atom": 5.3}, {"order": "no moments", "energy_meV_per_magnetic_atom": 8.5}]}, "structure": {"origin_choice": 2, "cell": {"a": 11.499}, "sites": [["Ti", "48f", 0.4417, 0.125, 0.125], ["Zn", "16c", 0, 0, 0], ["Zn", "32e", 0.2088, 0.2088, 0.2088], ["C", "16d", 0.5, 0.5, 0.5]], "relaxed_in": "r²SCAN", "starting_structure": "a calculated one from the Materials Project"}, "ground_state": {"method": "r²SCAN", "program": "dft", "energy_above_hull_meV_per_atom": 0}, "notes_on_the_results": {"notes": ["By their coarse meshes of k-points, the list's energies can be several meV off.", "DFT often gives a metal weak moments that the real one lacks, so this one's may not be real.", "This is the lowest state found from eight collinear starts. The list's distances and energies, per Ti, are from rougher runs with fewer k-points, on the structure relaxed from parallel spins. With the two compared states relaxed and with the full k-points, the best other state lies 4.3 meV per Ti higher."]}}